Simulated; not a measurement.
{"formula": "VFeRhPt", "space_group": "Pmmm", "property": "relaxed structure and formation energy", "method": {"name": "r²SCAN", "program": "dft", "known_error": "On magnetic metals in our tests, it missed measured formation enthalpies by 0.08 eV per atom and volumes by 2% on average. Its competing phases and elements may have used any of our builds. Put on one zero, their energies agreed within 0.13 meV per atom in nine of ten, but about one magnetic run in fifty ended in another state."}, "notes": ["A learned potential took the relaxation's first steps, and DFT finished it. No distortion of lower symmetry was looked for, except any that an order of spins or orbitals brings, so the crystal may be unstable against one.", "The values with spin–orbit coupling rest on a further run, with no atom moved and the spins started along c. All the others leave it out.", "The hull is built from a list of measured and predicted phases of these elements, in the same method. Most of those were relaxed by a learned potential and then loosely by DFT, which in a few left the potential's cell as it was.", "In our tests the cohesive energies of 22 transition metals missed by 0.4 eV per atom on average, and a compound carries its elements' errors in proportion.", "The states at the Fermi level are averaged over about 0.1 eV.", "Our list of phases has no other structure of this formula, so none was compared.", "r²SCAN puts the magnetic metals Cr, Fe and Co too low in energy beside many of their compounds, so one that has been made can seem unstable, most of all where that element is among its competing phases. In our tests, the formation energies of CoSb, Co₂P, Zr₂Co, HfCo₂, FeGe, FeSi and Cr₃Si lay about 0.1 to 0.2 eV per atom above measured ones, but those of Pt's alloys with Cr or Fe (CrPt₃, FePt, FePt₃ and Fe₃Pt) lay about as far below.", "r²SCAN can give a metal moments that are too large, or that the real one lacks, and can choose the wrong order."], "values": {"formation_energy_eV_per_atom": -0.482, "energy_above_hull_meV_per_atom": 0, "cohesive_energy_eV_per_atom": 5.6, "band_gap_eV": 0.0, "states_at_fermi_level_per_eV_per_atom": 0.48, "unenhanced_sommerfeld_coefficient_mJ_per_K2_per_mol_of_atoms": 1.14, "density_g_per_cm3": 12.29, "volume_Å3_per_atom": 13.67, "magnetic_order": "ferrimagnetic", "kind_of_order_is_decided_in_this_method": true, "net_moment_μB_per_formula_unit": 1.73, "formation_energy_with_spin_orbit_eV_per_atom": -0.477, "band_gap_with_spin_orbit_eV": 0.0, "states_at_fermi_level_with_spin_orbit_per_eV_per_atom": 0.48, "dimensions_of_bonding": 3, "is_polar": false, "nearest_neighbours_Å": {"Fe–Pt": 2.65, "V–Rh": 2.65}, "neighbours": {"V": "4 Rh at 2.65 Å, 4 Pt at 2.68 Å and 4 Fe at 2.72 Å [cuboctahedron]", "Fe": "4 Pt at 2.65 Å, 4 Rh at 2.68 Å and 4 V at 2.72 Å [cuboctahedron]", "Rh": "4 V at 2.65 Å, 4 Fe at 2.68 Å and 4 Pt at 2.72 Å [cuboctahedron]", "Pt": "4 Fe at 2.65 Å, 4 V at 2.68 Å and 4 Rh at 2.72 Å [cuboctahedron]"}, "shortest_distances_of_other_pairs_Å": {"V–V": 3.69, "Fe–Fe": 3.69, "Rh–Rh": 3.69, "Pt–Pt": 3.69}, "lowest_mixture_of_other_formulas": [{"formula": "Fe5Rh3", "space_group": "Cmmm", "share_of_atoms": 0.333, "formation_energy_eV_per_atom": -0.212, "structure_is_from": "Alexandria"}, {"formula": "VPt", "space_group": "Pmma", "share_of_atoms": 0.333, "formation_energy_eV_per_atom": -0.678, "structure_is_from": "the Materials Project"}, {"formula": "VRh3", "space_group": "P6_3/mmc", "share_of_atoms": 0.167, "formation_energy_eV_per_atom": -0.424, "structure_is_from": "the Materials Project"}, {"formula": "VFePt2", "space_group": "Pmmn", "share_of_atoms": 0.167, "formation_energy_eV_per_atom": -0.55, "structure_is_by_analogy": true}], "energy_above_that_mixture_meV_per_atom": -22}, "structure": {"cell": {"a": 3.689, "b": 3.816, "c": 3.885}, "sites": [["V", "1a", 0, 0, 0], ["Fe", "1g", 0, 0.5, 0.5], ["Rh", "1f", 0.5, 0.5, 0], ["Pt", "1d", 0.5, 0, 0.5]], "relaxed_in": "r²SCAN", "before_relaxation": {"source": "a calculated one from the Alexandria database", "space_group": "Pmmm", "cell": {"a": 3.721, "b": 3.813, "c": 3.88}, "sites": [["V", "1a", 0, 0, 0], ["Fe", "1g", 0, 0.5, 0.5], ["Rh", "1f", 0.5, 0.5, 0], ["Pt", "1d", 0.5, 0, 0.5]]}}, "notes_on_the_results": {"notes": ["The formation energy is relative to bcc V, ferromagnetic bcc Fe, fcc Rh and fcc Pt.", "The VRh₃ in the mixture lies 9 meV per atom below a measured form, which is in space group Pm-3m (COD 1523066)."]}, "run_times": {"relaxation_and_ground_state": ["The learned potential PET-OMat, first guess at the structure, which DFT may not use (4 atoms): 8 s on 4 vCPUs (AMD EPYC).", "r²SCAN single point (4 atoms, 144 k-points, spin-polarised): 15 s on 4 vCPUs (AMD EPYC).", "r²SCAN relaxation, 4 runs (spin-polarised): from 10 s (4 atoms, 686 k-points, 6 steps) to 29 s (8 atoms, 810 k-points, 5 steps) on 16 vCPUs (AMD EPYC), summing to 91 s.", "r²SCAN single point, 18 runs (light settings): from 8 s (4 atoms, 588 k-points) to 34 s (8 atoms, 320 k-points, spin-polarised) on 4 vCPUs (AMD EPYC), summing to 4.6 min.", "r²SCAN single point (8 atoms, 810 k-points, spin-polarised): 19 s on 16 vCPUs (AMD EPYC).", "r²SCAN single point with band energies (4 atoms, 3,744 k-points, bands at 618 k-points, spin-polarised): 18 s on 16 vCPUs (AMD EPYC).", "r²SCAN single point with density of states (4 atoms, 2,662 k-points, spin-polarised): 13 s on 16 vCPUs (AMD EPYC).", "r²SCAN+SOC single point with density of states (4 atoms, 2,662 k-points): 36 s on 16 vCPUs (AMD EPYC).", "Together these used 67 vCPU-minutes."]}}